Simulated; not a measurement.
{"formula": "Ba3Cd2As4", "space_group": "C2/m", "property": "surface energy and work function", "of": {"face": "(2 0 -1)", "termination": "half a plane of Ba, with As at 1.45 Å beneath it as cut"}, "method": {"name": "r²SCAN+rVV10 on a slab", "program": "dft", "known_error": "In our r²SCAN tests, work functions were 0.2 eV too low on average and up to 0.7 (37 faces of 16 crystals), and five elements' mean surface energies within 21% of measurement; compounds' are untested."}, "notes": ["The surface stress is rough: in our test on one face of a metal, it went from 0.8 to 1.9 N/m with the mesh and the thickness.", "The cut leaves half of one plane on each side, and a face that ends in a whole plane can have very different values.", "The cut breaks 12.2 Ba–As (3.28 to 3.40 Å) bonds per nm², for the two new faces together.", "The slab is bare and stoichiometric. A learned potential (PET-OMat) chose its cut and starting positions, from which r²SCAN+rVV10 relaxed it. A reconstruction may have been missed, and no other thickness was tried."], "caution": "Some of these results are doubtful; see the notes after them.", "structure": {"cell": {"a": 17.075, "b": 4.6, "c": 7.29, "beta": 112.24}, "sites": [["Ba", "2a", 0, 0, 0], ["Ba", "4i", 0.1425, 0, 0.5782], ["Cd", "4i", 0.3313, 0, 0.0292], ["As", "4i", 0.2073, 0, 0.1907], ["As", "4i", 0.4946, 0, 0.3256]], "relaxed_in": "r²SCAN+rVV10", "starting_structure": "a measured one from the Crystallography Open Database", "slab": {"atoms": 36, "thickness_A": 13.0, "surface_cell": {"a": 9.18, "b": 9.2, "gamma": 104.5}}}, "values": {"surface_energy_J_per_m2": 0.63, "work_function_eV": null, "tensile_surface_stress_averaged_over_directions_N_per_m": 0.5, "outer_atoms_move_out_from_slab_middle_A": {"Ba": -0.26}}, "ground_state": {"method": "r²SCAN+rVV10", "program": "dft", "energy_above_hull_meV_per_atom": 0, "magnetic_order": "none"}, "notes_on_the_results": {"notes": ["The crystal has next to no gap, but the slab has one of 0.27 eV, and its Fermi level is taken at the middle of that. So its levels are unreliable, and aren't given as values.", "The remaining notes are on the crystal's structure and ground state.", "The ground state's bands, in r²SCAN+rVV10, touch or overlap only slightly, and that functional can close a real gap."]}, "run_times": {"this_property": ["The learned potential PET-OMat, first guess at the structure, which DFT may not use (9 atoms): 11 s on 4 vCPUs (AMD EPYC).", "The learned potential PET-OMat, screening and relaxations of candidate slabs, 3 runs (at most 128 atoms): from 39 s (1 face) to 4.1 min (15 faces) on 16 vCPUs (AMD EPYC), summing to 5.5 min.", "r²SCAN+rVV10 relaxation in a fixed cell, 3 runs (cell with vacuum): from 17 s (18 atoms, 40 k-points, 4 steps) to 2.1 min (36 atoms, 16 k-points, 5 steps) on 16 vCPUs, summing to 3.5 min.", "r²SCAN+rVV10 single point, 6 runs: from 43 s (36 atoms, 36 k-points, cell with vacuum) to 2.0 min (9 atoms, 928 k-points) on 16 vCPUs, summing to 6.3 min.", "r²SCAN+rVV10 single point with band energies (36 atoms, 36 k-points, bands at 14 k-points, cell with vacuum): 2.5 min on 16 vCPUs (Intel Xeon).", "Together these used 4.8 vCPU-hours.", "These runs were for 3 cuts of its faces together."]}}